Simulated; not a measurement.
{"formula": "AgSO4·H2O", "space_group": "P-1", "property": "lattice thermal conductivity", "of": {"temperature_K": 600}, "method": {"name": "the phonons' Boltzmann equation with three-phonon, four-phonon and isotope scattering but none by spins, and wave-like tunnelling between branches, on forces from r²SCAN+rVV10", "program": "The DFT code, phono3py 4.13 and FourPhonon 1.3, with our own scripts for the force constants", "known_error": "In our tests near 300 K, some in PBEsol, crystals that were too anharmonic for this method or had imaginary modes came out at 0.3 to 4 times the measured value."}, "notes": ["The crystal is taken as perfectly ordered, and any mixing of its elements on one kind of site, as in a solid solution, would usually lower the conductivity, and greatly if their masses differ widely.", "The forces are those of the antiferromagnetic state that was calculated, at 0 K. Heat that the spins carry is left out, and so is their scattering of phonons. That scattering would lower the lattice's part, above all where the spins are disordered. In our test at 300 K, MnF₂, MnO and MnTe, and NiO and Fe₂O₃ with a U, came out at 0.7 to 1.4 times their measured conductivities, but Cr₂O₃ at 3.4 times.", "An element's sites are numbered in the order in which the structure lists them.", "Wavevectors q are in the reciprocal axes of the conventional cell.", "The remaining notes are on the crystal's structure and ground state.", "Without a U, the gap in r²SCAN+rVV10 of a compound with moments on an open d shell can be several times too narrow.", "r²SCAN+rVV10 can choose the wrong magnetic order, or give one to a crystal that really has none."], "caution": "Some of these results are doubtful; see the notes after them.", "values": {"conductivity_W_per_m_K": null}, "structure": {"cell": {"a": 5.111, "b": 5.348, "c": 7.775, "alpha": 106.43, "beta": 105.65, "gamma": 92.34}, "sites": [["Ag", "1a", 0, 0, 0], ["Ag", "1f", 0.5, 0, 0.5], ["H", "2i", 0.0087, 0.2541, 0.6784], ["H", "2i", 0.1975, 0.6186, 0.2185], ["S", "2i", 0.3811, 0.677, 0.7654], ["O", "2i", 0.1404, 0.7905, 0.2729], ["O", "2i", 0.2662, 0.4224, 0.6251], ["O", "2i", 0.2785, 0.7157, 0.9312], ["O", "2i", 0.3136, 0.3203, 0.1745], ["O", "2i", 0.3123, 0.9013, 0.6912]], "relaxed_in": "r²SCAN+rVV10", "starting_structure": "a calculated one from the Open Quantum Materials Database"}, "ground_state": {"method": "r²SCAN+rVV10", "program": "dft", "energy_above_hull_meV_per_atom": 0, "magnetic_order": "antiferromagnetic"}, "notes_on_the_results": {"notes": ["The conductivity isn't settled, since the calculation gives its phonons a mean width of 21.2% of their frequencies, counting none as over 100%, which is too wide for the method, whose limit is 8%. That width may be the method's error, since the crystal has stiff bonds, with phonons up to 3388 cm⁻¹, and where such bonds swing, as in a molecular ion, this method can overstate four-phonon scattering. Without four-phonon scattering, whose calculated rates are unsure once they are so high, the mean width would be 4.3%. The fitted force constants give no imaginary phonon.", "Much of the heat would pass by tunnelling between modes, which this method overestimates in a crystal of weakly bound layers, chains or molecules. The solution itself came to 1.51 W/(m K), as a mean over directions. That and the figures below may be far off, and count as no values. In our tests, crystals that were too anharmonic mostly came out at 0.4 to 0.9 times their measured conductivities, but CuI at 4 times. The force constants were fitted to the forces in 70 randomly displaced supercells, with Born charges found by perturbation theory with PBEsol+U, on the crystal as relaxed in that, with a U of 5 eV on Ag.", "By direction, the solution came to 1.94 W/(m K) along a, 1.41 along b and 1.36 along c, and its principal values are 0.97, 1.47 and 2.08. The lowest lies 29° from the normal to a and b. The lowest isn't settled, since much of it is tunnelling between modes, which this method overestimates across weakly bound layers or chains.", "The heat capacity is 3.00 MJ/(m³ K). In displacements as large as classical thermal motion's, the cubic forces are 23% of the harmonic ones. The strongest bonds set that figure, which says little of a loosely held atom. Over all the modes, most of which carry little heat, the phonons' widths are on average 21.2% of their frequencies, and would be 4.3% without four-phonon scattering. Four-phonon collisions make 43% of the scattering of those that carry the heat.", "Half of the heat is carried by phonons below 41 cm⁻¹, and nine tenths below 189, in a spectrum that reaches 3388 and whose widest gap runs from 1639 to 3284. Half is carried by free paths of over 5.9 nm, in modes that hold 0.66% of the heat capacity. Half is carried by phonons that are faster than 2.1 km/s, and half by those that live longer than 2.5 ps. These medians follow whichever modes still carry the heat, so more scattering can raise them.", "By frequency, in steps of 50 cm⁻¹ from zero, the shares of the heat are 62, 22, 3, 3, 3 and 2%, with 4% above 300. By branch, counted from the lowest at each wavevector, the first 6 carry 28, 26, 23, 4, 2 and 1%, and the other 48 together 16%.", "These are the 8 modes with the largest shares of the heat on this mesh of 405 wavevectors, each with its number of equivalent wavevectors, its frequency, speed and lifetime, and their joint share: branch 3 at q = (0, 1/9, 0), ×2, 30 cm⁻¹, 4.0 km/s, 6.1 ps, 3.0%; branch 3 at q = (0, 1/9, −1/5), ×2, 39 cm⁻¹, 3.9 km/s, 4.9 ps, 2.7%; branch 3 at q = (0, 0, 1/5), ×2, 33 cm⁻¹, 3.4 km/s, 6.0 ps, 2.6%; branch 2 at q = (0, 0, 1/5), ×2, 21 cm⁻¹, 2.6 km/s, 9.6 ps, 2.5%; branch 3 at q = (1/9, 0, 0), ×2, 36 cm⁻¹, 4.6 km/s, 3.6 ps, 2.4%; branch 3 at q = (1/9, 0, −1/5), ×2, 41 cm⁻¹, 4.0 km/s, 3.8 ps, 2.2%; branch 2 at q = (0, 1/9, −1/5), ×2, 20 cm⁻¹, 2.7 km/s, 7.2 ps, 1.9%; branch 1 at q = (0, 0, 1/5), ×2, 15 cm⁻¹, 2.4 km/s, 7.3 ps, 1.6%. The modes nearest Γ also stand for the longer waves that the mesh misses, so their shares, and those of the lowest frequencies, depend on the mesh. The four-phonon rates are sampled at random, so the lifetime and share of a mode that is scattered mostly that way can be far off.", "It would be 41% higher without four-phonon scattering, the same with one isotope of each element, and the same by relaxation times, which treat every collision as resisting the flow. Tunnelling between modes gives 63% of it, or 0.95 W/(m K), which is left out of the shares of the heat above. Our own correction for the longest sound waves, which phono3py's mesh samples poorly, gives 6% of the conductivity. In grains of 100 nm, whose walls scatter every phonon, it is 1.46 W/(m K), or 97% as much. That includes 0.95 W/(m K) of tunnelling, which was calculated again with the walls' scattering added to the modes' widths. Of the heat in those grains, tunnelling aside, half is carried below 44 cm⁻¹ and nine tenths below 199, and the lowest three branches carry 74%. Tunnelling isn't calculated again for the mean values without four-phonon scattering and with one isotope of each element, but is held at 0.95 W/(m K).", "By the fitted force constants, the lowest optical mode at Γ is 77 cm⁻¹, with 73% of its kinetic energy on Ag (42% on Ag2 and 31% on Ag1) and 25% on O; and the lowest mode of the waves that double the cell, at q = (0, 0, 1/2), is 35 cm⁻¹, moving the atoms mostly along b, with 43% of its kinetic energy on Ag (43% on Ag1), 41% on O (10% on O3 and 10% on O4) and 14% on S. Under 40 cm⁻¹ the fit can be off by tens of cm⁻¹, and can hide a weak instability. A mode can be low because its atoms are heavy, so these shares needn't show which atom is held most loosely.", "At 600 K its phonons are strongly damped. Heat then also shifts their frequencies, which is left out, and can change the value by a third or more. The widths and the four-phonon share may be too high, and the conductivity too low, since the crystal has stiff bonds, with phonons up to 3388 cm⁻¹, and where such bonds swing, as in a molecular ion, this method can overstate four-phonon scattering. Hydrogen's zero-point motion is large, and its effect on the force constants is left out. In our test, r²SCAN gave LiH 1.5 times its measured conductivity, and NaH 3 times a pressed pellet's.", "A separate calculation of its harmonic spectrum, by frozen waves, found no imaginary mode at its own wavevectors."]}, "run_times": {"this_property": ["Drawing of randomly displaced supercells: 4 s on 4 vCPUs (AMD EPYC).", "r²SCAN+rVV10 single point, 74 runs (spin-polarised): from 17 s (108 atoms, 2×2×2 k-mesh) to 1.8 min (180 atoms, 2×2×2 k-mesh) on 16 vCPUs, summing to 63 min.", "PBEsol+U single point, 3 runs (36 atoms, spin-polarised): from 6 s (30 k-points) to 27 s (128 k-points) on 16 vCPUs (AMD EPYC), summing to 42 s.", "PBEsol+U search for the lowest filling of the orbitals (36 atoms, 8 k-points, spin-polarised, light settings): 19 s on 4 vCPUs (AMD EPYC).", "PBEsol+U relaxation, 2 runs (36 atoms, spin-polarised): 29 s (120 k-points, 2 steps) and 49 s (60 k-points, 10 steps) on 16 vCPUs (AMD EPYC).", "PBEsol+U single point with band energies, 3 runs (36 atoms, 120 k-points, spin-polarised): from 35 s (bands at 29 k-points) to 52 s (bands at 226 k-points) on 16 vCPUs (AMD EPYC), summing to 2.0 min.", "PBEsol+U DFPT permittivity and Born charges with their ground state (36 atoms, 120 k-points, further k-points of its own for the field's response, spin-polarised): 4.8 min on 16 vCPUs (AMD EPYC).", "phono3py and FourPhonon, phonon Boltzmann transport with three-phonon scattering and randomly sampled four-phonon processes, after a fit of force constants to given forces (18 atoms, 405 three-phonon q-points): 12 min on 16 vCPUs (AMD EPYC).", "Together these used 22 vCPU-hours."]}}